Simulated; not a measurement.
{"molecule": "PClBr2", "what": "The cross section and rate for the ionisation of dibromochlorophosphine by electrons, with its polarisability, in the gas", "formula": "Br2ClP", "about": "Each species is calculated as one molecule in vacuum, in its lowest form found. Molecules are chosen to fill series, and some have never been made.", "series": ["The ions of MClBr2, in the gas", "The ions of PBr2X, in the gas", "The ions of PClX2, in the gas", "The ions of PCl₃₋ₙBrₙ, in the gas", "The ions of PClBrₙ, in the gas"], "method": {"structure": "The lowest form found of the neutral, a singlet, from starts that the learned potential OrbMol-v2 proposed. It was relaxed in ωB97X-D3(BJ), in PySCF.", "cross_section": "The binary-encounter-Bethe (BEB) model of Kim and Rudd (Phys. Rev. A 50, 3954), a formula with no fitted constant, on the binding and kinetic energies of Hartree–Fock orbitals from PySCF 2.15.1. Those are in def2-TZVP. The level with the largest share (94%) of the orbital that ωB97X-D3(BJ)'s ion lacks is moved to ωB97M-V's vertical ionisation energy, as is any that lies above that, and the others keep Hartree–Fock's energies, which are often too deep. The rates depend strongly on those levels, so they're rougher than the peak. It's the total over all the ions that a collision gives, but leaves out excitation followed by autoionisation. Orbitals of like energies are listed together. Atoms beyond Ne have that basis uncontracted, and SBKJC core potentials, after Huo and Kim (Chem. Phys. Lett. 319, 576). Ionisation from those cores is left out.", "on_G₀W₀'s_levels": "The same sum, on ωB97X-D3(BJ)'s orbitals in that basis, with their binding energies from PySCF's G₀W₀ (density-fitted, by analytic continuation), and with no level moved. Each estimates a band of the photoelectron spectrum, without spin–orbit coupling, though beyond about 20 eV a real band often breaks up into satellites. Levels that DFT puts deeper than 40 eV only keep DFT's energies, and are marked so. A level's make-up is Löwdin's, in the free atoms' orbitals.", "dipole_and_polarisability": "ωB97M-V without its VV10 term, in PySCF, with all electrons in x2c-TZVPPall and diffuse functions. The polarisability is the electronic part alone, from the dipole in small static fields."}, "checks_against_measurements": ["On 13 measured peak cross sections of main-group molecules (etchants, CO2 and halides of Si, Ga, Ge and Sn), BEB on Hartree–Fock's levels is off by a mean of 1.54 Å² (20.6%), and it misses the limits that were set beforehand (20% in values, 50% in their differences, and 85% of those with the right sign). Its mean signed error is -9.8%, and its largest is 3.71 Å². Its differences between related molecules are 38% off, and 10 of the 11 that are clearly not zero have the right sign. On those 13, BEB on G₀W₀'s levels is off by 22.7%, and misses the limits too. On 7 more (alcohols, oxides of nitrogen and C2H2), which are too few to judge, the two are off by 12.5% and 20.6%, or 16.1% and 19.5% with a rough value for SiMe4.", "The rates, and the cross sections away from the peak, aren't checked.", "On 240 measured photoelectron bands up to 20 eV, of 50 small closed-shell molecules with no metal (matched in order), G₀W₀ is off by a mean of 0.24 eV (1.6%) and at most 1.0 eV, which passes the limit of 3% that was set beforehand. On 58 measured first bands of closed shells, many with heavy atoms, G₀W₀ is off by a mean of 0.15 eV (1.3%) and at most 0.5 eV, which passes the limit of 3% that was set beforehand. Radicals' aren't checked.", "On 16 measured polarisabilities (of hydrides, halides, three metallocenes and OsO4), ωB97M-V is off by a mean of 0.31 Å³ (3.6%), which passes the limit of 6% that was set beforehand, as do its trends. Its mean signed error is -2.2%, and its largest is 0.93 Å³. Its differences between related molecules are 11% off, and 23 of the 23 that are clearly not zero have the right sign."], "vertical_ionisation_energy_eV": {"ωB97M-V": 10.01, "PBE0-D3(BJ)": 9.85, "r²SCAN-D4": 9.75, "B2GP-PLYP-D3(BJ)": 9.93, "CCSD(T)": 10.03}, "Hartree–Fock_orbitals_[binding_eV,kinetic_eV,electrons]": [[10.4, 19.9, 2, "moved to the ionisation energy"], [11.4, 19.8, 2], [11.8, 20.2, 2], [12.0, 20.5, 2], [13.0, 18.6, 2], [13.3, 21.5, 2], [14.9, 17.7, 2], [15.4, 18.2, 2], [15.8, 20.3, 2], [21.5, 15.3, 2], [28.6, 13.6, 2], [29.3, 13.4, 2], [31.6, 11.9, 2]], "BEB_cross_section_Å²": {"12 eV": 0.444, "15 eV": 2.28, "20 eV": 5.82, "30 eV": 10.2, "50 eV": 13.4, "70 eV": 13.7, "100 eV": 12.9, "200 eV": 9.75, "500 eV": 5.48, "1000 eV": 3.26}, "its_peak": {"eV": 64, "Å²": 13.7}, "BEB_rate_coefficient_for_Maxwellian_electrons_m³_per_s": {"kT = 2 eV": {"value": 3.4e-16, "with_the_methods'_highest_and_lowest_ionisation_energies": [3.4e-16, 3.7e-16]}, "kT = 3 eV": {"value": 3e-15, "with_the_methods'_highest_and_lowest_ionisation_energies": [3e-15, 3.1e-15]}, "kT = 5 eV": {"value": 2e-14, "with_the_methods'_highest_and_lowest_ionisation_energies": [2e-14, 2.1e-14]}, "kT = 10 eV": {"value": 1e-13, "with_the_methods'_highest_and_lowest_ionisation_energies": [1e-13, 1e-13]}}, "on_G₀W₀'s_levels": {"G₀W₀_levels_[binding_eV,kinetic_eV,electrons,make-up]": [[10.1, 20.4, 2, "46% Br 4p, 25% P 3p"], [10.8, 20.1, 2, "96% Br 4p"], [11.1, 20.5, 2, "84% Br 4p"], [11.4, 21.1, 2, "68% Br 4p, 30% Cl 3p"], [12.2, 18.9, 2, "69% Br 4p, 27% Cl 3p"], [12.5, 21.5, 2, "58% Cl 3p, 39% Br 4p"], [13.8, 17.1, 2, "41% Cl 3p, 28% P 3p"], [14.5, 18.0, 2, "47% Br 4p, 25% P 3p"], [14.9, 20.3, 2, "43% Cl 3p, 25% Br 4p"], [19.4, 15.5, 2, "40% P 3s"], [24.9, 13.9, 4, "71% Br 4s"], [26.8, 11.4, 2, "46% Cl 3s, 22% P 3s"]], "BEB_cross_section_Å²": {"12 eV": 0.677, "15 eV": 2.98, "20 eV": 6.91, "30 eV": 11.7, "50 eV": 15.0, "70 eV": 15.3, "100 eV": 14.3, "200 eV": 10.6, "500 eV": 5.94, "1000 eV": 3.53}, "its_peak": {"eV": 62, "Å²": 15.3}, "BEB_rate_coefficient_for_Maxwellian_electrons_m³_per_s": {"kT = 2 eV": 4.4e-16, "kT = 3 eV": 3.7e-15, "kT = 5 eV": 2.4e-14, "kT = 10 eV": 1.2e-13}, "agreement": "Its first level, at 10.09 eV, is within 1% of ωB97M-V's vertical ionisation energy without its spin–orbit shift. Its peak is 12% above that on Hartree–Fock's levels, and its rate at kT = 3 eV is 25% above theirs."}, "in_ωB97M-V": {"dipole_moment_D": 0.47, "mean_polarisability_Å³": 12.7}, "atoms_in_ωB97X-D3(BJ)_Å": "P 0.000 0.000 0.000; Cl 0.033 1.369 -1.510; Br 1.358 0.967 1.446; Br 1.337 -1.544 -0.835", "run_times": ["ωB97X-D3(BJ) relaxations of a neutral species, with its vibrations, and its single points in four functionals and with spin–orbit coupling, and its ions at that structure, its Hartree–Fock orbitals and its dipole in small fields, in PySCF (4 atoms): 446 s on 4 vCPUs (AMD EPYC).", "ωB97X-D3(BJ) single points of a neutral and its cation, with the neutral's Hartree–Fock orbitals and G0W0 levels, in PySCF (4 atoms): 84 s on 4 vCPUs (Intel Xeon)."]}